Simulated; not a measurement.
{"formula": "Mo2Fe5AlB2", "space_group": "P4/mbm", "property": "magnetic ground state among collinear orders", "method": {"name": "r²SCAN", "program": "dft", "known_error": "On metals of V to Ni other than oxides and halides in our tests, it told rightly whether a magnet has a net moment or is an antiferromagnet in 82 of 96, made strong magnets' net moments 14% too large on average, and gave moments to 13 of 22 that have no magnetic order. Its competing phases and elements may have used any of our builds. Put on one zero, their energies agreed within 0.13 meV per atom in nine of ten, but about one magnetic run in fifty ended in another state."}, "notes": ["The moments are spins alone, and a site's is that within a sphere whose radius is about 0.4 of its atom's shortest bond.", "A label such as Fe1 counts that element's sites, in the structure's order.", "r²SCAN puts the magnetic metals Cr, Fe and Co too low in energy beside many of their compounds, so one that has been made can seem unstable, most of all where that element is among its competing phases.", "Plain r²SCAN's moments in the antiferromagnetic metals that we tested were about right where the measured ones are large, but 1 to 2 μB too high where those are about 2 μB or less. Plain r²SCAN also gives moments, small or large, to many metals that have no magnetic order."], "caution": "Some of these results are doubtful; see the notes after them.", "structure": {"cell": {"a": 8.676, "c": 2.811}, "sites": [["Mo", "4g", 0.1782, 0.6782, 0], ["Fe", "2c", 0, 0.5, 0.5], ["Fe", "8j", 0.0661, 0.2189, 0.5], ["Al", "2a", 0, 0, 0], ["B", "4g", 0.3777, 0.8777, 0]], "relaxed_in": "r²SCAN", "starting_structure": "a calculated one from the Alexandria database"}, "values": {"magnetic_order": "antiferromagnetic", "kind_of_order_is_decided_in_this_method": true, "net_moment_μB_per_formula_unit": 0.0, "site_moments_μB": {"Fe1": [1.0, -1.0], "Fe2": [1.14, -1.14]}, "list_of_orders": [{"order": "spins opposed in all of the Fe2–Fe2 pairs at 2.60 Å (0.9 μB on only 4/5 of the Fe)", "energy_meV_per_magnetic_atom": -11.9}, {"order": "the ground state's order (spins opposed in all of the Fe1–Fe2 pairs at 2.49 Å and none of the Fe2–Fe2 pairs at 2.60 Å)", "energy_meV_per_magnetic_atom": -10.6}, {"order": "no moments", "energy_meV_per_magnetic_atom": 0}]}, "ground_state": {"method": "r²SCAN", "program": "dft", "energy_above_hull_meV_per_atom": 190}, "notes_on_the_results": {"notes": ["By their coarse meshes of k-points, the list's energies can be several meV off.", "Spins are opposed in all of the Fe1–Fe2 pairs at 2.51 Å and in none of the Fe2–Fe2 pairs at 2.64 Å.", "This is the lowest state found from 86 collinear starts. The list's distances and energies, per Fe, are from rougher runs with fewer k-points, on the structure relaxed from parallel spins. With the two compared states relaxed and with the full k-points, this state lies 98 meV per Fe below parallel spins. The order that is lowest in the list ends 1.4 meV per Fe above this one.", "This order ends lower than in the list, after a relaxation that strains the crystal by up to 1.4%.", "This order's structure is far from that of the state with which it's compared, and no relaxation from it ended with parallel spins, so their difference needn't be a coupling of the spins."]}}